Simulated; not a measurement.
{"formula": "La2AlSn8", "space_group": "P4/mmm", "property": "orbital make-up of the electronic states", "method": {"name": "r²SCAN, with Löwdin's projections of the states", "program": "our DFT code", "known_error": "In our tests on 61 crystals, our DFT code and VASP agreed within 0.05 eV on a centre and 1 point on a share nine times in ten, but another choice of orbitals often changes a share by 10 to 60% of itself, and typically moves a centre by 0.1 eV, or by 0.3 for an early metal's d and 0.7 for a metal's p."}, "notes": ["Our DFT code projects the states on free atoms' orbitals, made orthogonal by Löwdin's method, and our own script averages over energy, so counts and shares are approximate.", "A shell's centre is the mean energy of the middle 80% of its filled states, over all its element's atoms, and its marks are the means around their 10% and 90% points. Its count includes its share of the bonds, so a formally empty shell has one too.", "Energies are from the Fermi level, and states are counted down to −12 eV, or −17 for La 5d, Al 3p, Sn 5s and Sn 5p. A shell may have gaps between its marks, so its centre is a mean and needn't be a level. Weight in a distant band can pull a mark far out, and the centre too.", "Densities of states are of both spins, and are converged to about 5%, except beside narrow peaks and in dips. Those at the Fermi level are averaged over about 0.1 eV, so beside a steep edge they take in its tail.", "The rest of the states lies in shells that aren't named, such as most elements' outer s, or in no orbital, as between the atoms. Most metals' empty p shells aren't projected on, so their neighbours' counts and shares take in part of that weight.", "The d shell of La is wide enough to take in part of the neighbours' states, so its weight in the filled states and at the Fermi level can be too high.", "The f shell of La is empty in the free atom, so its count is mixed in from other states, and its weight in the filled states and at the Fermi level depends much on the projection.", "These states are calculated without spin–orbit coupling, which would split Sn 5p.", "The remaining notes are on the crystal's structure and ground state.", "r²SCAN puts grey tin, the reference for Sn, about 0.1 eV per atom too far below white tin, the metal (against the real difference in Mehl et al., arXiv:2010.07168). So a metal's formation energy can be about 0.1 eV too high for each Sn atom, as our fit to measured intermetallics also finds, with a wide scatter. That changes its energy above the hull only where elemental Sn is a competing phase."], "values": {"filled_shells": {"La 5d": {"electrons_per_atom": 2.3, "centre_eV": -2.82, "lower_mark_eV": -7.4, "upper_mark_eV": -0.5}, "La 4f": {"electrons_per_atom": 0.2, "centre_eV": -1.22, "lower_mark_eV": -4.4, "upper_mark_eV": -0.1}, "Al 3p": {"electrons_per_atom": 2.0, "centre_eV": -5.08, "lower_mark_eV": -9.1, "upper_mark_eV": -1.4}, "Sn 5s": {"electrons_per_atom": 1.5, "centre_eV": -6.9, "lower_mark_eV": -9.5, "upper_mark_eV": -2.2}, "Sn 5p": {"electrons_per_atom": 2.4, "centre_eV": -2.81, "lower_mark_eV": -7.3, "upper_mark_eV": -0.6}}, "states_at_the_fermi_level_per_eV_per_atom": 0.52, "mean_states_per_eV_per_atom_in_ranges_from_the_fermi_level": {"−1.5 to 0 eV": 0.48, "−0.3 to 0 eV": 0.51, "0 to 0.3 eV": 0.59, "0 to 1.5 eV": 0.61}, "shares_at_the_fermi_level_percent": {"Sn 5p": 59, "La 5d": 17, "Sn 5s": 10, "La 4f": 6, "Al 3p": 3, "the rest": 5}, "states_at_the_fermi_level_per_eV_per_atom_of_its_element": {"La 5d": 0.48, "La 4f": 0.18, "Al 3p": 0.16, "Sn 5s": 0.073, "Sn 5p": 0.42}}, "structure": {"cell": {"a": 4.752, "c": 13.328}, "sites": [["La", "2g", 0, 0, 0.3241], ["Al", "1a", 0, 0, 0], ["Sn", "2e", 0, 0.5, 0.5], ["Sn", "2h", 0.5, 0.5, 0.3153], ["Sn", "4i", 0, 0.5, 0.1271]], "relaxed_in": "r²SCAN", "starting_structure": "a calculated one from the Alexandria database"}, "ground_state": {"method": "r²SCAN", "program": "our DFT code", "energy_above_hull_meV_per_atom": 100, "magnetic_order": "none"}, "notes_on_the_results": {"notes": ["Within 1.5 eV of the Fermi level the density of states, per eV and atom and averaged over about 0.1 eV, is highest (0.81) at +1.35 eV. Within 1.5 eV of the Fermi level it is lowest (0.38) at −1.45 eV."]}, "run_times": {"this_property": ["Our DFT code, r²SCAN single point with density of states (11 atoms, 192 k-points, 980-point k-mesh for the density of states): 20 s on 16 vCPUs (AMD EPYC)."]}}